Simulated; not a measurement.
{"formula": "VAlGe", "space_group": "Fdd2", "property": "Bader charges", "method": {"name": "r²SCAN, with Bader's analysis of the density", "program": "our DFT code", "known_error": "In our tests on over 100 crystals, our DFT code's and VASP's mean charges of an element differed by 0.01 e in the median, and by about 0.3 e at most, in perchlorates, where our DFT code's match a calculation with all the electrons."}, "notes": ["A Bader charge is not an oxidation state: in a salt it's usually smaller, and in an alloy it also counts how the atoms share the space.", "Our own script averages the atoms' charges, and gives any maximum of the density on a bond between two like atoms of a non-metal or metalloid to those atoms.", "Electrons between the atoms, as in an electride, count as an atom's unless the density has a maximum there."], "caution": "The crystal's structure or ground state is in some doubt; see the notes after the results.", "structure": {"cell": {"a": 4.858, "b": 8.676, "c": 8.265}, "sites": [["V", "8a", 0, 0, 0], ["Al", "8a", 0, 0, 0.3323], ["Ge", "8a", 0, 0, 0.6734]], "relaxed_in": "r²SCAN", "starting_structure": "a calculated one from the Alexandria database"}, "values": {"mean_charges_e": {"V": 0.53, "Al": 0.87, "Ge": -1.4}, "mean_basin_volumes_Å3": {"V": 12.5, "Al": 10.6, "Ge": 20.5}}, "ground_state": {"method": "r²SCAN", "program": "our DFT code", "energy_above_hull_meV_per_atom": 45, "magnetic_order": "antiferromagnetic"}, "notes_on_the_results": {"notes": ["The remaining notes are on the crystal's structure and ground state.", "Another structure of this formula, one built by analogy with a form of MnAlGe, in space group P4/nmm, lies 22 meV per atom below the crystal.", "Only some starts reach its moments, and DFT often gives such a metal moments that the real one lacks, so this one's may not be real.", "In its magnetic order, a distortion strains the crystal by up to 0.6%, which is averaged out in the structure that is given."]}, "run_times": {"this_property": ["Our DFT code, r²SCAN single point with Bader charges (12 atoms, 540 k-points, spin-polarised): 98 s on 16 vCPUs (AMD EPYC)."]}}